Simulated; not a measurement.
{"formula": "HgGe2I4", "space_group": "R-3m", "property": "relaxed structure and formation energy", "method": {"name": "r²SCAN+rVV10", "program": "our DFT code", "known_error": "On layered crystals in our tests, it missed measured formation enthalpies by 0.08 eV per atom and volumes by 1.9% on average. Its competing phases and elements may have used any of our builds. Put on one zero, their energies agreed within 0.13 meV per atom in nine of ten, but about one magnetic run in fifty ended in another state."}, "notes": ["A learned potential took the relaxation's first steps, and DFT finished it. No distortion of lower symmetry was looked for, except any that an order of spins or orbitals brings, so the crystal may be unstable against one.", "The values with spin–orbit coupling rest on a further run, with no atom moved. All the others leave it out. In our tests on six compounds, our DFT code and VASP differed by 0.01 eV per atom on average in the coupling's effect on the formation energy.", "The hull is built from a list of measured and predicted phases of these elements, in the same method. Most of those were relaxed by a learned potential and then loosely by DFT, which in a few left the potential's cell as it was.", "A label such as I1 counts that element's sites, in the structure's order.", "Our list of phases has no other structure of this formula, so none was compared.", "The gap of a halide in r²SCAN+rVV10 is typically 25 to 35% too narrow, by our tests.", "With spin–orbit coupling a gap in r²SCAN+rVV10 is usually too narrow, so it needn't be nearer the real one than the gap without."], "structure": {"cell": {"a": 4.196, "c": 49.225}, "sites": [["Hg", "3a", 0, 0, 0], ["Ge", "6c", 0, 0, 0.4297], ["I", "6c", 0, 0, 0.1321], ["I", "6c", 0, 0, 0.2728]], "relaxed_in": "r²SCAN+rVV10", "before_relaxation": {"source": "a calculated one from the Alexandria database", "space_group": "R-3m", "cell": {"a": 4.275, "c": 54.097}, "sites": [["Hg", "3a", 0, 0, 0], ["Ge", "6c", 0, 0, 0.43], ["I", "6c", 0, 0, 0.1292], ["I", "6c", 0, 0, 0.2691]]}}, "values": {"formation_energy_eV_per_atom": -0.217, "energy_above_hull_meV_per_atom": 65, "cohesive_energy_eV_per_atom": 2.31, "band_gap_eV": 2.07, "gap_is_direct": true, "least_direct_gap_eV": 2.07, "density_g_per_cm3": 5.66, "volume_Å3_per_atom": 35.74, "magnetic_order": "none", "formation_energy_with_spin_orbit_eV_per_atom": -0.193, "band_gap_with_spin_orbit_eV": 1.93, "least_direct_gap_with_spin_orbit_eV": 1.93, "dimensions_of_bonding": 2, "is_polar": false, "nearest_neighbours_Å": {"Ge–I": 2.99, "Hg–I": 3.84}, "neighbours": {"Hg": "6 I at 3.84 Å", "Ge": "6 I (3 at 2.99 and 3 at 3.00 Å) [GeI₆ octahedron]", "I1": "3 Ge at 2.99 Å", "I2": "3 Ge at 3.00 Å and 3 Hg at 3.84 Å"}, "lowest_mixture_of_other_formulas": [{"formula": "GeI2", "space_group": "R-3m", "share_of_atoms": 0.643, "formation_energy_eV_per_atom": -0.307, "structure_is_from": "the Materials Project"}, {"formula": "HgI", "space_group": "I4/mmm", "share_of_atoms": 0.286, "formation_energy_eV_per_atom": -0.295, "structure_is_from": "the Materials Project"}, {"formula": "Ge", "share_of_atoms": 0.071}], "energy_above_that_mixture_meV_per_atom": 65}, "notes_on_the_results": {"notes": ["Through its 6 I, Hg shares edges with 6 Hg and 6 Ge, and corners with 6 Ge. Through its 6 I, Ge shares edges with 3 Hg and 6 Ge, and corners with 3 Hg.", "The strongest bonds, judged by their lengths, form layers, and the shortest contact between those is I–I at 4.18 Å.", "The formation energy is relative to solid Hg, diamond Ge and solid I₂.", "No moments survive from a start with parallel spins.", "The band gap is direct, at the zone-boundary point k = (0, 0, 1.5). Here k is in the reciprocal axes of the conventional cell."]}, "run_times": {"relaxation_and_ground_state": ["The learned potential PET-MAD, first guess at the structure, which DFT may not use (7 atoms): 13 s on 4 vCPUs (AMD EPYC).", "Our DFT code, r²SCAN+rVV10 single point, 2 runs (7 atoms): 11 s (25 k-points) and 19 s (49 k-points, spin-polarised) on 4 vCPUs (Intel Xeon).", "Our DFT code, r²SCAN+rVV10 relaxation (7 atoms, 49 k-points, 6 steps): 25 s on 4 vCPUs (Intel Xeon).", "Our DFT code, r²SCAN+rVV10 relaxation (7 atoms, 196 k-points, 6 steps): 13 s on 16 vCPUs (Intel Xeon).", "Our DFT code, r²SCAN+rVV10 single point with band energies, 3 runs (7 atoms, 49 k-points): from 11 s (bands at 3 k-points) to 19 s (bands at 15 k-points) on 4 vCPUs (Intel Xeon), summing to 48 s.", "Our DFT code, r²SCAN+rVV10+SOC single point with band energies (7 atoms, 25 k-points, bands at 8 k-points): 26 s on 4 vCPUs (Intel Xeon).", "Our DFT code, r²SCAN+rVV10+SOC single point with band energies (7 atoms, 25 k-points, with a search for the band edges over many further k-points): 12 s on 16 vCPUs (Intel Xeon).", "Together these used 16 vCPU-minutes."]}}